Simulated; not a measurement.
{"formula": "Pt9GaAl2", "space_group": "P4/mmm", "property": "optical response and colour of a metal", "method": {"name": "r²SCAN", "program": "dft", "known_error": "In our tests on 21 metals, its reflectance near 633 nm missed the measured one by 4 percentage points in the median, but by 19 to 28 in copper, TiN and AuAl₂, and in an earlier test by 38 in VN."}, "notes": ["The spectrum is that of independent particles, without local fields or spin–orbit coupling. The free electrons' damping isn't calculated, but taken as 0.1 eV. The transitions between bands are smeared by 0.1 eV, and their lifetimes, which would smooth peaks and dips, are left out.", "A reflectance is a flat surface's at normal incidence, and the colour is that of its mirror reflection in daylight. They and ε are means over polarisations. The film is free-standing and has that mean ε, and the sunlight is AM1.5G. The sphere is far smaller than the wavelength, and a value for a range is a mean over photon energy.", "The lowest plasmon is taken as the first energy at which ε₁ rises through zero with an ε₂ under 2, or under 5 if that zero is sharp. The strongest peak of energy loss can lie far higher. Over 8 eV ε₁ often grazes zero, so the plasmon can be many eV wide, and another zero could have counted. Its energy hasn't been tested against measurement."], "values": {"unscreened_plasma_energy_of_free_electrons_eV": 4.24, "least_unscreened_plasma_energy_over_polarisations_eV": 3.92, "polarisation_of_plasmon_and_onset": "across c", "lowest_plasmon_eV": 21.69, "interband_onset_eV": null, "reflectance_percent": {"450 nm": 68, "550 nm": 63, "633 nm": 61, "650 nm": 60}, "permittivity_at_633_nm": {"ε1": 15, "ε2": 41}, "interband_ε2": {"0.5 eV": 16, "0.75 eV": 18, "1 eV": 23, "1.25 eV": 27, "1.5 eV": 24, "2 eV": 41, "3 eV": 16, "5 eV": 6.5}, "colour_CIELAB": {"L*": 83, "a*": 0, "b*": -3, "C*": 3}, "sunlight_absorbed_by_an_opaque_piece_percent": 41, "daylight_through_a_10_nm_film_percent": 10, "width_of_hyperbolic_range_eV": 0.0, "absorption_of_a_small_sphere_in_water_um2_per_um3": {"400 to 700 nm": 8.9, "700 to 1350 nm": 3.4}, "mean_interband_ε2_from_800_to_2500_nm": 21}, "structure": {"cell": {"a": 3.895, "c": 11.69}, "sites": [["Pt", "1a", 0, 0, 0], ["Pt", "2e", 0, 0.5, 0.5], ["Pt", "2g", 0, 0, 0.3343], ["Pt", "4i", 0, 0.5, 0.1691], ["Ga", "1c", 0.5, 0.5, 0], ["Al", "2h", 0.5, 0.5, 0.3327]], "relaxed_in": "r²SCAN", "starting_structure": "a calculated one from the Alexandria database"}, "ground_state": {"method": "r²SCAN", "program": "dft", "energy_above_hull_meV_per_atom": 16, "magnetic_order": "none"}, "notes_on_the_results": {"notes": ["The free electrons' plasma energy is 4.24 eV (4.4 across c and 3.9 along c). The plasmon is given for light polarised across c, where the crystal conducts best. That polarisation's ε₁ first rises through zero at 0.72 eV, but with an ε₂ of 22 that is too damped to count as a plasmon. The lowest zero that is sharp, or has little loss, is the plasmon at 21.69 eV.", "Up to 8 eV, the mean ε₂ of the transitions between bands has a local peak of 41 at 2.0 eV. For light polarised across c, the ε₂ of the transitions between bands is already over 1 at 0.3 eV, the lowest energy that is looked at, so no onset is given. A clear window, in which it stays under 1 just above the plasmon, is looked for only where the plasmon lies under 5 eV.", "The absorption of a small sphere of it in water has no strong, clear peak between 0.5 and 5 eV, but rises to 71 μm² per μm³ by 5 eV. The sphere's plasmon needs ε₁ near −3.5 and a small ε₂.", "From 6.03 eV to 6.19 eV, ε₁ is negative for one polarisation and positive for another. But to count as hyperbolic it has to be larger in size than ε₂ in both, and no such range is 0.05 eV wide. Within that stretch it comes nearest at 6.09 eV, where ε is 0.14 + 5.8i across c and −0.12 + 5.8i along c."]}, "run_times": {"this_property": ["r²SCAN single point with independent-particle optics (12 atoms, 324 k-points, 162-point k-mesh for the optics, 192 bands, k·p interpolation between the k-points): 2.2 min on 4 vCPUs (AMD EPYC)."]}}